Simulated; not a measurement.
{"formula": "CsSb2S4", "space_group": "P-1", "property": "effective masses", "method": {"name": "r²SCAN+rVV10 without spin–orbit coupling or phonons, as the bare bands' conductivity masses, averaged over each edge's carriers at 300 K", "program": "The DFT code and BoltzTraP2 26.3.1", "known_error": "In our tests against HSE06 with spin–orbit coupling, r²SCAN's mean masses were 8% off for the electrons of 12 semiconductors and 13% off for the holes of nine, which were mostly too light."}, "notes": ["A carrier's mass is the harmonic mean over directions.", "The distance to the next band is the least at one k-point, among the states within 0.1 eV of the edge.", "Coordinates of k are in the reciprocal axes of the conventional cell.", "The remaining notes are on the crystal's structure and ground state.", "The gap in r²SCAN+rVV10 is typically 20 to 30% too narrow, by our tests."], "structure": {"cell": {"a": 6.383, "b": 6.738, "c": 9.598, "alpha": 80.46, "beta": 88.55, "gamma": 75.43}, "sites": [["Cs", "2i", 0.177, 0.1653, 0.0667], ["Sb", "2i", 0.1612, 0.1842, 0.5468], ["Sb", "2i", 0.4195, 0.5952, 0.6763], ["S", "2i", 0.0863, 0.4779, 0.7154], ["S", "2i", 0.2068, 0.8445, 0.4072], ["S", "2i", 0.3142, 0.928, 0.7644], ["S", "2i", 0.4084, 0.577, 0.0759]], "relaxed_in": "r²SCAN+rVV10", "starting_structure": "a calculated one from the Materials Project"}, "values": {"electron_mass_mₑ": 0.58, "electron_masses_by_direction_mₑ": {"at 15° from a": 0.25, "at 7° from [011]": 1.3, "at 20° from [1−11]": 2.4}, "electron_density_of_states_mass_mₑ": 0.96, "effective_density_of_conduction_states_at_300_K_per_cm3": 2.4e+19, "conduction_bottom_at": "zone-boundary point k = (0.5, 0.5, 0)", "distance_to_the_next_conduction_band_eV": 0.38, "hole_mass_mₑ": 1.3, "hole_masses_by_direction_mₑ": {"at 18° from [110]": 0.91, "at 13° from [1−1−1]": 1.1, "at 7° from [1−11]": 2.7}, "hole_density_of_states_mass_mₑ": 1.5, "effective_density_of_valence_states_at_300_K_per_cm3": 4.7e+19, "valence_top_at": "zone-boundary point k = (0, 0, 0.5)", "distance_to_the_next_valence_band_eV": 0.36}, "ground_state": {"method": "r²SCAN+rVV10", "program": "dft", "energy_above_hull_meV_per_atom": 0, "magnetic_order": "none"}, "run_times": {"this_property": ["r²SCAN+rVV10 single point with band energies, 5 runs (14 atoms, 24 k-points): from 10 s (bands at 71 k-points) to 24 s (bands at 320 k-points) on 16 vCPUs (AMD EPYC), summing to 89 s.", "BoltzTraP2, band interpolation and Boltzmann transport (14 atoms, 5 bands, 584 irreducible k-points): 6 s on 4 vCPUs (AMD EPYC).", "Together these used 24 vCPU-minutes."]}}